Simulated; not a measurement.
{"formula": "Cs3KCl4", "space_group": "Cmmm", "property": "electric field gradients and quadrupole couplings", "method": {"name": "r²SCAN+rVV10", "program": "dft", "known_error": "In our tests on 74 crystals, 83 quadrupole couplings of various elements lay typically 10% from the measured ones, and within 25% four times in five, though small ones can be far off."}, "notes": ["The gradients are for atoms at rest. Vzz is the tensor's principal value of largest size. A coupling is the size of eQVzz/h, for the isotope's tabulated quadrupole moment Q (Stone, IAEA, INDC(NDS)-0833, 2021). A site's number counts its element's sites in the structure's order.", "The remaining notes are on the crystal's structure and ground state.", "The gap of a halide in r²SCAN+rVV10 is typically 25 to 35% too narrow, by our tests."], "caution": "Some of these results are doubtful; see the notes after them.", "values": {"sites": {"Cs1": {"Vzz_1e21_V_per_m2": -2.5, "asymmetry": 0.67, "isotope": "133Cs", "quadrupole_coupling_size_MHz": 0.207, "highest_NQR_line_MHz": 0.042}, "Cs2": {"Vzz_1e21_V_per_m2": -3.75, "asymmetry": 0.86, "isotope": "133Cs", "quadrupole_coupling_size_MHz": 0.311, "highest_NQR_line_MHz": 0.061}, "K": {"Vzz_1e21_V_per_m2": 0.43, "asymmetry": 0.35, "isotope": "39K", "quadrupole_coupling_size_MHz": 0.633, "highest_NQR_line_MHz": 0.323}, "Cl1": {"Vzz_1e21_V_per_m2": -1.45, "asymmetry": 0.14, "Vzz_axis": "along b (towards a neighbouring Cs)", "isotope": "35Cl", "quadrupole_coupling_size_MHz": 2.86, "highest_NQR_line_MHz": 1.43}, "Cl2": {"Vzz_1e21_V_per_m2": 1.46, "asymmetry": 0.08, "Vzz_axis": "along b (along its bonds to Cs and K)", "isotope": "35Cl", "quadrupole_coupling_size_MHz": 2.88, "highest_NQR_line_MHz": 1.44}}}, "structure": {"cell": {"a": 9.609, "b": 13.53, "c": 4.767}, "sites": [["Cs", "2a", 0, 0, 0], ["Cs", "4f", 0.25, 0.25, 0.5], ["K", "2b", 0.5, 0, 0], ["Cl", "4h", 0.2688, 0, 0.5], ["Cl", "4i", 0, 0.261, 0]], "relaxed_in": "r²SCAN+rVV10", "starting_structure": "a calculated one from the Alexandria database"}, "ground_state": {"method": "r²SCAN+rVV10", "program": "dft", "energy_above_hull_meV_per_atom": 47, "magnetic_order": "none"}, "notes_on_the_results": {"notes": ["By Löwdin's projections, Cl1's p orbital along the axis of Vzz holds 1.85 electrons, and the two across it 1.87 each on average; Cl2's p orbital along the axis of Vzz holds 1.86 electrons, and the two across it 1.83 each on average. These counts move charge from anions to cations, so they compare only between sites with like neighbours, and to about 0.03 electron. In our tests an imbalance of under 0.2 electron followed the gradient poorly.", "Where the asymmetry is near 1, Vzz's sign and axis say little."]}, "run_times": {"this_property": ["r²SCAN+rVV10 single point with electric field gradients (8 atoms, 120 k-points): 15 s on 4 vCPUs (Intel Xeon).", "r²SCAN+rVV10 single point (8 atoms, 120 k-points): 18 s on 4 vCPUs (Intel Xeon).", "Together these used 2.2 vCPU-minutes."]}}